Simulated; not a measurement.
{"formula": "Li4NpS5", "space_group": "I4/m", "property": "relaxed structure and formation energy", "method": {"name": "r²SCAN", "program": "dft", "known_error": "On compounds of Pa to Cm in our tests, with or without rVV10, it missed over 50 measured formation enthalpies by 0.07 to 0.08 eV per atom and 147 volumes by 2.2% on average."}, "notes": ["A learned potential took the relaxation's first steps, and DFT finished it. No distortion of lower symmetry was looked for, except any that an order of spins or orbitals brings, so the crystal may be unstable against one.", "The values with spin–orbit coupling rest on a further run, with no atom moved and the spins started along c. All the others leave it out. With Pa to Cm we haven't tested the coupling's effect on the formation energy against measurement, and it can differ much between functionals and between programs.", "The hull is built from a list of measured and predicted phases of these elements, in the same method. Most of those were relaxed by a learned potential and then loosely by DFT, which in a few left the potential's cell as it was.", "In our tests the cohesive energies of Th to Cm missed by up to 1 eV per atom.", "A label such as S1 counts that element's sites, in the structure's order.", "The formation energy is relative to bcc Li, α-Np and orthorhombic S₈.", "Our list of phases has no other structure of this formula, so none was compared.", "A partly filled 5f shell has several states in r²SCAN, and a calculation can end in one that is up to 0.1 eV per atom above the lowest, with another gap and another ranking of the magnetic orders.", "The moments on neptunium are the spins alone, without the orbital moment, which opposes the spin and is usually as large or larger. The real moments on neptunium, and their order, may be quite different, or they may vanish.", "Neptunium has no stable isotope, so this crystal is radioactive.", "With spin–orbit coupling a gap in r²SCAN is usually too narrow, so it needn't be nearer the real one than the gap without.", "r²SCAN can choose the wrong magnetic order, or give one to a crystal that really has none."], "caution": "Some of these results are doubtful; see the notes after them.", "values": {"formation_energy_eV_per_atom": -1.417, "energy_above_hull_meV_per_atom": 70, "cohesive_energy_eV_per_atom": 3.96, "band_gap_eV": 0.98, "gap_is_direct": false, "least_direct_gap_eV": 1.06, "density_g_per_cm3": 3.89, "volume_Å3_per_atom": 18.13, "magnetic_order": "antiferromagnetic", "kind_of_order_is_decided_in_this_method": false, "net_moment_μB_per_formula_unit": 0.0, "formation_energy_with_spin_orbit_eV_per_atom": -1.431, "band_gap_with_spin_orbit_eV": 0.76, "dimensions_of_bonding": 3, "is_polar": false, "nearest_neighbours_Å": {"Np–S": 2.49, "Li–S": 2.53}, "neighbours": {"Li": "6 S at 2.53 to 2.86 Å [LiS₆ octahedron, uneven bonds, angles 86 to 95°]", "Np": "6 S (4 at 2.49 and 2 at 2.64 Å) [NpS₆ octahedron]", "S1": "2 Np at 2.64 Å and 4 Li at 2.65 Å", "S2": "1 Np at 2.49 Å and 5 Li at 2.53 to 2.86 Å"}, "shortest_distances_of_other_pairs_Å": {"Li–Li": 3.57, "Li–Np": 3.61}, "lowest_mixture_of_other_formulas": [{"formula": "Li2S", "space_group": "Fm-3m", "share_of_atoms": 0.6, "formation_energy_eV_per_atom": -1.511, "structure_is_from": "the Materials Project"}, {"formula": "NpS3", "space_group": "P2_1/m", "share_of_atoms": 0.4, "formation_energy_eV_per_atom": -1.451, "structure_is_by_analogy": true}], "energy_above_that_mixture_meV_per_atom": 70}, "structure": {"cell": {"a": 8.29, "c": 5.277}, "sites": [["Li", "8h", 0.2017, 0.3866, 0], ["Np", "2a", 0, 0, 0], ["S", "2b", 0, 0, 0.5], ["S", "8h", 0.0877, 0.7121, 0]], "relaxed_in": "r²SCAN", "before_relaxation": {"source": "a calculated one from the Alexandria database", "space_group": "I4/m", "cell": {"a": 8.296, "c": 5.283}, "sites": [["Li", "8h", 0.2012, 0.3885, 0], ["Np", "2a", 0, 0, 0], ["S", "2b", 0, 0, 0.5], ["S", "8h", 0.0885, 0.7118, 0]]}}, "notes_on_the_results": {"notes": ["Through its 6 S, Li shares edges with 9 Li and 3 Np, and corners with 5 Li (Li–S–Li 170 to 180°) and 1 Np. Through its 6 S, Np shares edges with 12 Li, and corners with 4 Li and 2 Np (Np–S–Np 180°).", "The magnetic order is undecided, since the states that were compared may fill their orbitals differently.", "Its gap is called direct or indirect in the zone of the magnetic cell, which is twice as large as the crystal's primitive cell and folds its bands. r²SCAN puts the filled 5f levels of neptunium too high and the empty ones too low, so the real gap may be much wider than r²SCAN's."]}, "run_times": {"relaxation_and_ground_state": ["The learned potential PET-OMat, first guess at the structure, which DFT may not use (10 atoms): 14 s on 4 vCPUs (Intel Xeon).", "r²SCAN single point, 7 runs (10 atoms): from 9 s (180 k-points, light settings) to 23 s (81 k-points, spin-polarised, light settings) on 4 vCPUs (Intel Xeon), summing to 2.1 min.", "r²SCAN single point, 11 runs (spin-polarised): from 9 s (20 atoms, 90 k-points, light settings) to 2.4 min (20 atoms, 128 k-points, light settings) on 16 vCPUs (Intel Xeon), summing to 7.6 min.", "r²SCAN relaxation, 3 runs (spin-polarised): from 17 s (10 atoms, 256 k-points, 2 steps) to 2.2 min (20 atoms, 72 k-points, 6 steps) on 16 vCPUs (Intel Xeon), summing to 2.9 min.", "r²SCAN single point with band energies, 4 runs (20 atoms, spin-polarised): from 30 s (40 k-points, bands at 15 k-points) to 73 s (120 k-points, bands at 235 k-points) on 16 vCPUs (Intel Xeon), summing to 3.2 min.", "r²SCAN+SOC single point with band energies, 2 runs (20 atoms, 40 k-points): 4.0 min (bands at 15 k-points) and 33 min (with a search for the band edges over many further k-points) on 16 vCPUs (Intel Xeon).", "Together these used 14 vCPU-hours."]}}